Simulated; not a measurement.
{"formula": "CuGaTeS", "space_group": "I2_12_12_1", "property": "relaxed structure and formation energy", "method": {"name": "r²SCAN", "program": "dft", "known_error": "On compounds other than oxides and halides in our tests, it missed measured formation enthalpies by 0.06 eV per atom and volumes by 1.6% on average. Its competing phases and elements may have used one too. Put on one zero, their energies agreed within 0.13 meV per atom in nine of ten, but about one magnetic run in fifty ended in another state."}, "notes": ["A learned potential took the relaxation's first steps, and DFT finished it. No distortion of lower symmetry was looked for, except any that an order of spins or orbitals brings, so the crystal may be unstable against one.", "The values with spin–orbit coupling rest on a further run, with no atom moved. All the others leave it out.", "The hull is built from a list of measured and predicted phases of these elements, in the same method. Most of those were relaxed by a learned potential and then loosely by DFT, which in a few left the potential's cell as it was.", "In our tests the cohesive energies of 22 transition metals missed by 0.4 eV per atom on average, and a compound carries its elements' errors in proportion.", "The formation energy is relative to fcc Cu, α-Ga, trigonal Te and orthorhombic S₈.", "Our list of phases has no other structure of this formula, so none was compared.", "r²SCAN puts Cu's and Ag's filled d levels too high, so such a compound's gap is typically 0.6 to 1.1 eV too narrow, and can close."], "caution": "Some of these results are doubtful; see the notes after them.", "structure": {"cell": {"a": 5.652, "b": 5.713, "c": 11.261}, "sites": [["Cu", "4c", 0, 0.25, 0.0992], ["Ga", "4c", 0, 0.25, 0.6142], ["Te", "4a", 0.2303, 0, 0.25], ["S", "4b", 0.25, 0.5079, 0]], "relaxed_in": "r²SCAN", "before_relaxation": {"source": "a calculated one from the Open Quantum Materials Database", "space_group": "I2_12_12_1", "cell": {"a": 5.699, "b": 5.74, "c": 11.313}, "sites": [["Cu", "4c", 0, 0.25, 0.0982], ["Ga", "4c", 0, 0.25, 0.6148], ["Te", "4a", 0.2265, 0, 0.25], ["S", "4b", 0.25, 0.506, 0]]}}, "values": {"formation_energy_eV_per_atom": -0.463, "energy_above_hull_meV_per_atom": 66, "cohesive_energy_eV_per_atom": 3.45, "band_gap_eV": 0.68, "gap_is_direct": true, "least_direct_gap_eV": 0.68, "density_g_per_cm3": 5.35, "volume_Å3_per_atom": 22.73, "magnetic_order": "none", "formation_energy_with_spin_orbit_eV_per_atom": -0.458, "band_gap_with_spin_orbit_eV": 0.59, "least_direct_gap_with_spin_orbit_eV": 0.59, "dimensions_of_bonding": 3, "is_polar": false, "nearest_neighbours_Å": {"Cu–S": 2.33, "Ga–S": 2.36, "Cu–Te": 2.57}, "neighbours": {"Cu": "2 S at 2.33 Å (123° apart) and 2 Te at 2.57 Å [CuS₂Te₂ tetrahedron, angles 97 to 123°]", "Ga": "2 S at 2.36 Å and 2 Te at 2.59 Å [GaS₂Te₂ tetrahedron, angles 107 to 114°]", "Te": "2 Cu at 2.57 Å and 2 Ga at 2.59 Å", "S": "2 Cu at 2.33 Å and 2 Ga at 2.36 Å"}, "shortest_distances_of_other_pairs_Å": {"Cu–Cu": 3.6, "Cu–Ga": 3.73, "Ga–Ga": 3.82}, "lowest_mixture_of_other_formulas": [{"formula": "CuGaS2", "space_group": "I-42d", "share_of_atoms": 0.5, "formation_energy_eV_per_atom": -0.712, "structure_is_from": "the Materials Project"}, {"formula": "CuGaTe2", "space_group": "I-42d", "share_of_atoms": 0.5, "formation_energy_eV_per_atom": -0.345, "structure_is_from": "the Materials Project"}], "energy_above_that_mixture_meV_per_atom": 66}, "notes_on_the_results": {"notes": ["With a gap as narrow as this crystal's, r²SCAN can put the wrong valley lowest, as it does in Ge.", "Through its 2 Te and 2 S, Cu shares corners with 4 Cu (Cu–S/Te–Cu 101 to 119°) and 8 Ga. Through its 2 Te and 2 S, Ga shares corners with 8 Cu and 4 Ga (Ga–S/Te–Ga 108°).", "No moments survive from a start with parallel spins.", "The band gap is direct, at Γ."]}, "run_times": {"relaxation_and_ground_state": ["The learned potential PET-MAD, first guess at the structure, which DFT may not use (8 atoms): 11 s on 4 vCPUs (AMD EPYC).", "r²SCAN single point, 4 runs (8 atoms): from 9 s (72 k-points) to 17 s (256 k-points) on 4 vCPUs (AMD EPYC), summing to 55 s.", "r²SCAN relaxation (8 atoms, 96 k-points, 5 steps): 25 s on 4 vCPUs (AMD EPYC).", "r²SCAN single point with band energies, 2 runs (8 atoms, 128 k-points): 11 s (bands at 4 k-points) and 27 s (bands at 115 k-points) on 4 vCPUs (AMD EPYC).", "r²SCAN+SOC single point with band energies (8 atoms, 72 k-points, bands at 9 k-points): 12 s on 16 vCPUs (AMD EPYC).", "Together these used 12 vCPU-minutes."]}}